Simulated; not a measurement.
{"formula": "Sr4CoIr3O12", "space_group": "P-1", "property": "plasma frequency and Fermi velocity", "method": {"name": "r²SCAN+U (U = 2.3 eV on Co)", "program": "The DFT code and BoltzTraP2 26.3.1", "known_error": "In our tests on 28 metals, its plasma frequencies missed the measured ones by 13% in the median and were mostly too high, most of all in the magnets Fe and FeSn, at 1.7 and 2.6 times the measured."}, "notes": ["BoltzTraP2 interpolated the bands from 1156 irreducible k-points. The sums over the Fermi surface are at 300 K, without spin–orbit coupling. The plasma frequency is Drude's, unscreened. All electrons are taken to have one mean free path λ, which isn't calculated. Correlations that make electrons heavier are left out.", "These figures depend on the U, and this method can leave a real Mott insulator metallic.", "These are the figures of the magnetic order that is given, and can change much with that order.", "The remaining notes are on the crystal's structure and ground state.", "The magnetic orders were compared without spin–orbit coupling, which is strong on Ir, and can change which is lowest.", "r²SCAN+U can choose the wrong magnetic order, or give one to a crystal that really has none."], "caution": "Some of these results are doubtful; see the notes after them.", "values": {"plasma_frequency_eV": 0.88, "rms_fermi_velocity_1e5_m_per_s": 1.63, "resistivity_times_mean_free_path_1e-16_ohm_m2": 114, "lowest_plasma_frequency_eV": 0.66, "highest_plasma_frequency_eV": 1.19, "resistivity_times_mean_free_path_along_best_axis_1e-16_ohm_m2": 74.1, "resistivity_times_mean_free_path_along_worst_axis_1e-16_ohm_m2": 166, "spin_polarisation_of_current_percent": -99}, "structure": {"cell": {"a": 5.619, "b": 5.569, "c": 7.846, "alpha": 90.8, "beta": 90.16, "gamma": 89.98}, "sites": [["Sr", "2i", 0.0046, 0.5205, 0.2405], ["Sr", "2i", 0.5043, 0.0166, 0.2399], ["Co", "1a", 0, 0, 0], ["Ir", "1b", 0, 0, 0.5], ["Ir", "1e", 0.5, 0.5, 0], ["Ir", "1h", 0.5, 0.5, 0.5], ["O", "2i", 0.0452, 0.0043, 0.7425], ["O", "2i", 0.1932, 0.3051, 0.4764], ["O", "2i", 0.2485, 0.2639, 0.0232], ["O", "2i", 0.2662, 0.7533, 0.0257], ["O", "2i", 0.3039, 0.8071, 0.4722], ["O", "2i", 0.4403, 0.507, 0.7514]], "relaxed_in": "r²SCAN+U (U = 2.3 eV on Co)", "starting_structure": "a calculated one from the Materials Project"}, "ground_state": {"method": "r²SCAN+U", "program": "dft", "energy_above_hull_meV_per_atom": 22, "magnetic_order": "ferromagnetic"}, "notes_on_the_results": {"notes": ["The plasma frequency is 1.19 eV at 3° from c, 0.70 at 15° from [110] and 0.66 at 14° from [1−10], with a root mean square of 0.88.", "The resistivity times λ is 74.1 × 10⁻¹⁶ Ω m² at 4° from c, 146 at 10° from [110] and 166 at 10° from [1−10], with a harmonic mean of 114.", "The mean plasma frequency is 0.05 eV for the majority spin and 0.88 eV for the minority spin, which add in squares. In these sums the two spins have 0.00 and 0.14 states per eV and atom. With one relaxation time, the current's spin polarisation is 99%, in favour of the minority spin.", "In this method it has few carriers, whose number rests on a slight overlap of the bands, so these figures are only rough.", "The remaining notes are on the crystal's structure and ground state.", "The crystal comes out as a metal with its U, which suits insulators: a U favours moments, and an order of charges or orbitals that would open a gap can be missed.", "Spin–orbit coupling takes the ground state's density of states at the Fermi level from 0.15 to 0.37 per eV per atom."]}, "run_times": {"this_property": ["r²SCAN+U single point with band energies, 7 runs (20 atoms, 448 k-points, spin-polarised): from 86 s (bands at 148 k-points) to 3.1 min (bands at 422 k-points) on 16 vCPUs (AMD EPYC), summing to 15 min.", "BoltzTraP2, band interpolation and Boltzmann transport, 3 runs (20 atoms, 13 bands): from 3 s (148 irreducible k-points) to 7 s (1,156 irreducible k-points) on 4 vCPUs (Intel Xeon), summing to 14 s.", "Together these used 4.1 vCPU-hours."]}}